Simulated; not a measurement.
{"material": "amorphous SiO₂/largely crystalline HfO₂ with an oxide layer of 75% Be and 25% Tb", "family": "dipole layers between amorphous silica and largely crystalline hafnia", "design": {"dopant": "Be", "codopant": "Tb", "share": 25}, "added_cations_1e14_per_cm2": {"Be": 5.44, "Tb": 1.81}, "method": "Learned potentials made this structure. NEP89 quenched the two films, and PET-MAD relaxed them, and then, with every mass set to 25 u, melted the middle of the stack at 5000 K, held it at 3200 K for 4.5 ps, cooled it to 1400 K in 9 ps and then to 100 K, and relaxed it. r²SCAN in our DFT code at 500 eV (PAW, Γ point, dipole correction) then relaxed it for up to 12 steps, towards 0.12 eV/Å. Atoms tagged 0 stayed where the potentials put them, and those tagged 2 moved as one body. The undoped stacks' and crystalline oxides' values were calculated beforehand in our DFT code, with the same PAW files. A threshold shift is the vacuum step of a blank, which is the same stack with a layer of HfO₂, less this stack's. The learned potential is poor for open 4f shells, so it melted Y in place of Tb, and only the DFT relaxation tells the two apart. There Tb is trivalent, with its 4f electrons held in the core, so their levels are left out of the gap.", "check_against_measurements": "This method missed its check: for six elements, differences between mean shifts were 0.32 V off, where 0.25 was allowed and predicting no change gives 0.44. That supports a large change's direction, and not its size. The other quantities are unchecked. No measured shift was compared for Be. No measured shift was compared for Tb.", "limits": "There is no silicon channel, gate metal or fixed charge, and the layer was put at the interface by hand. The potentials have no explicit long-range electrostatics. PET-MAD's energies favour large dipoles more than r²SCAN's do, so it probably exaggerates differences between layers. The slab's free faces can set its gap. The melt's height is fixed by an assumed volume for each oxide, which the added thickness mostly repeats.", "note": "This is one small glass. Its step scatters from glass to glass by 0.6 to 1.2 V, depending on the layer, so only the mean of many is a prediction. A state's shares are as our DFT code divides it among the atoms, and another division would give other shares.", "caution": "Some of these results are doubtful; see the notes after them.", "zero_of_the_shifts": "The blank only adds HfO₂ to HfO₂, which should shift nothing, yet its vacuum step lies 0.26 ± 0.05 V from that of the stack with no layer, for an unknown cause. So the zero of these shifts is unsure by about that much, and those from the blank were mostly more negative than the measured ones. This layer's mean shift is negative from the blank and positive from the stack with no layer, so the calculation doesn't show which way it moves a threshold.", "threshold_shift_of_all_cells_V": {"mean": -0.131, "standard_error": 0.073, "cells": 128, "mean_from_the_stack_with_no_layer": 0.133}, "r2SCAN": {"vacuum_step_hafnia_less_silica_eV": -1.723, "slab_gap_eV": 4.127, "highest_filled_state_shares": {"Si": 0.03, "O": 0.94, "Hf": 0.01, "Be": 0.02, "Tb": 0.0}, "lowest_empty_state_shares": {"Si": 0.0, "O": 0.45, "Hf": 0.52, "Be": 0.01, "Tb": 0.02}, "threshold_shift_V": -0.679, "largest_force_left_eV_per_angstrom": 0.104, "dopants": {"Be": {"effective_coordination_number": 3.13, "oxygen_bond_angstrom": 1.565, "share_of_its_oxygens_on_Si": 0.33, "share_of_its_oxygens_on_Hf": 0.78}, "Tb": {"effective_coordination_number": 5.4, "oxygen_bond_angstrom": 2.283, "share_of_its_oxygens_on_Si": 0.6, "share_of_its_oxygens_on_Hf": 0.7}}, "Si_O_Si_bridges": 40, "oxygens_on_one_Si": 16, "O_O_bonds": 0}, "structure_from_the_learned_potentials": {"cell_angstrom": [10.5, 10.5, 28.0], "elements": "Si O O O O O Si Si Si O O Si O O O O Si O Si O O Si Si O O O Si O O Si O O Si Si O Si O Si O O Si Si Si O O O O O Si O O O O O O O O O Si O O O Si O Si O Si O O O Si O Hf Hf Hf O O O O O O O O O O O O Hf Hf Hf O O Hf Hf Hf O Hf Hf O Hf Hf O O O O O Hf O O O Hf Hf O Hf O O O Hf O Hf O O O O O O O O Hf O O O O O O Hf Hf Hf O Hf O O O O O O Be O O O Be Be Tb Be O O O O Be Be Tb", "tags": "11100010111010010101100000010100011110001100100101010010101101101001010122221122211221111112112221212121112211112111221221111222221221212221112211111111111111111", "positions_angstrom": [[8.793, 5.551, 11.204], [9.188, 4.993, 9.728], [4.322, 10.079, 9.709], [1.648, 9.165, 5.58], [3.771, 7.743, 5.203], [7.476, 1.032, 5.844], [0.547, 2.268, 12.944], [8.667, 5.42, 8.257], [4.707, 4.778, 12.254], [0.843, 0.694, 12.604], [5.452, 3.938, 11.091], [5.131, 8.196, 5.99], [10.177, 8.925, 11.783], [7.151, 5.95, 8.137], [3.136, 3.356, 7.146], [5.107, 6.346, 12.447], [9.757, 3.975, 6.234], [7.937, 4.522, 12.058], [4.71, 3.02, 7.118], [3.056, 4.717, 11.88], [1.986, 4.204, 9.414], [0.182, 9.459, 6.196], [2.316, 7.725, 5.899], [6.136, 0.165, 7.866], [9.752, 8.157, 5.859], [8.655, 4.036, 7.423], [6.038, 0.501, 6.306], [2.003, 9.604, 10.798], [9.465, 2.635, 5.429], [2.342, 3.601, 10.881], [4.958, 1.707, 6.18], [1.26, 6.576, 5.48], [10.224, 6.617, 6.044], [3.494, 9.051, 10.611], [8.192, 2.337, 16.352], [5.023, 2.597, 10.254], [3.447, 2.404, 10.706], [5.891, 5.716, 7.148], [1.317, 1.88, 8.447], [0.708, 3.971, 6.951], [5.891, 10.478, 9.467], [2.305, 3.442, 17.759], [0.189, 0.71, 8.606], [9.818, 6.382, 7.616], [6.98, 2.69, 13.902], [0.458, 9.828, 7.772], [9.933, 0.17, 5.481], [5.994, 1.317, 10.435], [9.016, 1.282, 6.197], [0.996, 3.122, 11.631], [6.062, 6.858, 5.974], [10.385, 0.466, 10.15], [9.345, 1.273, 7.818], [4.539, 5.926, 8.039], [3.524, 7.601, 9.866], [2.402, 7.455, 7.509], [10.113, 5.839, 12.204], [9.585, 5.311, 5.306], [0.606, 10.165, 11.352], [4.633, 4.12, 13.744], [4.741, 8.423, 7.56], [4.156, 8.797, 12.052], [9.313, 8.914, 13.183], [5.104, 2.772, 8.662], [4.294, 7.602, 13.136], [5.697, 9.625, 5.483], [1.774, 3.389, 8.017], [9.563, 2.579, 13.481], [5.662, 4.224, 6.548], [8.367, 4.832, 14.616], [3.788, 7.325, 8.316], [6.89, 9.375, 10.02], [4.505, 4.519, 22.358], [8.005, 9.771, 22.376], [6.255, 1.854, 21.261], [8.005, 0.739, 20.983], [3.803, 6.246, 16.152], [4.806, 8.398, 14.449], [6.256, 8.477, 22.745], [4.506, 3.266, 20.773], [8.009, 8.52, 20.79], [4.649, 4.943, 18.101], [8.177, 9.116, 17.377], [6.253, 5.666, 22.79], [6.252, 0.42, 22.797], [1.057, 7.833, 17.102], [6.002, 1.438, 19.162], [9.944, 1.885, 17.301], [4.34, 6.925, 18.057], [4.571, 10.416, 18.8], [4.82, 8.95, 17.4], [4.505, 0.738, 20.976], [9.548, 6.301, 13.995], [7.832, 4.292, 16.492], [4.504, 9.773, 22.372], [1.004, 0.74, 20.976], [1.005, 4.52, 22.363], [5.238, 2.977, 18.106], [4.507, 8.518, 20.789], [2.809, 1.648, 15.46], [8.003, 4.518, 22.361], [9.964, 7.203, 19.077], [2.755, 0.423, 22.794], [4.454, 1.092, 17.132], [6.8, 0.001, 15.338], [3.23, 2.688, 18.82], [2.756, 7.108, 21.27], [9.751, 3.227, 22.736], [9.687, 0.42, 15.854], [4.58, 1.58, 14.644], [1.201, 8.95, 18.784], [0.13, 5.929, 17.384], [9.758, 8.479, 22.746], [8.038, 7.644, 18.508], [6.165, 7.168, 19.04], [8.641, 10.339, 13.231], [8.006, 5.994, 20.978], [9.754, 1.857, 21.265], [2.83, 6.979, 13.564], [9.756, 7.11, 21.271], [2.757, 5.667, 22.791], [8.499, 6.252, 17.089], [10.416, 10.308, 18.108], [9.8, 4.05, 17.166], [2.675, 10.255, 18.979], [2.756, 3.227, 22.728], [1.0, 3.266, 20.779], [9.756, 0.422, 22.797], [2.755, 1.856, 21.259], [8.004, 3.267, 20.776], [1.62, 4.832, 18.104], [9.755, 5.667, 22.791], [1.006, 5.991, 20.977], [0.677, 5.891, 15.319], [1.005, 8.517, 20.789], [8.166, 1.181, 14.58], [1.005, 9.774, 22.372], [6.256, 7.109, 21.269], [6.254, 3.225, 22.73], [4.996, 10.058, 15.564], [2.763, 7.386, 19.114], [5.742, 3.786, 16.123], [4.506, 5.992, 20.972], [2.755, 8.479, 22.743], [8.273, 7.692, 13.39], [1.423, 2.23, 17.045], [5.547, 2.965, 14.512], [3.214, 3.667, 16.322], [10.434, 8.352, 14.283], [1.678, 2.695, 14.11], [8.081, 3.716, 13.34], [9.419, 9.872, 16.964], [2.549, 4.946, 14.385], [8.155, 3.126, 19.27], [7.116, 3.811, 18.394], [9.334, 2.146, 19.132], [2.74, 10.196, 15.411], [8.053, 6.928, 10.808], [7.498, 8.159, 10.431], [4.456, 4.82, 16.493], [1.886, 8.201, 15.15]]}, "structure_after_r2SCAN": {"cell_angstrom": [10.5, 10.5, 28.0], "elements": "Si O O O O O Si Si Si O O Si O O O O Si O Si O O Si Si O O O Si O O Si O O Si Si O Si O Si O O Si Si Si O O O O O Si O O O O O O O O O Si O O O Si O Si O Si O O O Si O Hf Hf Hf O O O O O O O O O O O O Hf Hf Hf O O Hf Hf Hf O Hf Hf O Hf Hf O O O O O Hf O O O Hf Hf O Hf O O O Hf O Hf O O O O O O O O Hf O O O O O O Hf Hf Hf O Hf O O O O O O Be O O O Be Be Tb Be O O O O Be Be Tb", "tags": "11100010111010010101100000010100011110001100100101010010101101101001010122221122211221111112112221212121112211112111221221111222221221212221112211111111111111111", "positions_angstrom": [[8.775, 5.508, 11.218], [9.185, 5.002, 9.729], [4.303, 10.067, 9.708], [1.648, 9.165, 5.58], [3.771, 7.743, 5.203], [7.476, 1.032, 5.844], [0.601, 2.227, 12.964], [8.667, 5.42, 8.257], [4.753, 4.74, 12.258], [0.861, 0.65, 12.61], [5.481, 3.905, 11.085], [5.131, 8.196, 5.99], [10.154, 8.9, 11.767], [7.151, 5.95, 8.137], [3.136, 3.356, 7.146], [5.147, 6.314, 12.45], [9.757, 3.975, 6.234], [7.966, 4.434, 12.065], [4.71, 3.02, 7.118], [3.096, 4.678, 11.898], [1.996, 4.189, 9.427], [0.182, 9.459, 6.196], [2.316, 7.725, 5.899], [6.136, 0.165, 7.866], [9.752, 8.157, 5.859], [8.655, 4.036, 7.423], [6.038, 0.501, 6.306], [2.004, 9.553, 10.83], [9.465, 2.635, 5.429], [2.369, 3.579, 10.888], [4.958, 1.707, 6.18], [1.26, 6.576, 5.48], [10.224, 6.617, 6.044], [3.498, 9.026, 10.619], [8.27, 2.274, 16.387], [5.039, 2.57, 10.247], [3.466, 2.378, 10.706], [5.891, 5.716, 7.148], [1.317, 1.88, 8.447], [0.708, 3.971, 6.951], [5.875, 10.447, 9.456], [2.385, 3.4, 17.783], [0.189, 0.71, 8.606], [9.818, 6.382, 7.616], [7.04, 2.647, 13.941], [0.458, 9.828, 7.772], [9.933, 0.17, 5.481], [6.0, 1.283, 10.425], [9.016, 1.282, 6.197], [1.032, 3.094, 11.653], [6.062, 6.858, 5.974], [10.403, 0.452, 10.152], [9.345, 1.273, 7.818], [4.539, 5.926, 8.039], [3.534, 7.583, 9.871], [2.402, 7.455, 7.509], [10.102, 5.823, 12.204], [9.585, 5.311, 5.306], [0.604, 10.132, 11.35], [4.703, 4.077, 13.745], [4.741, 8.423, 7.56], [4.186, 8.771, 12.051], [9.326, 8.873, 13.185], [5.104, 2.772, 8.662], [4.338, 7.572, 13.129], [5.697, 9.625, 5.483], [1.774, 3.389, 8.017], [9.623, 2.537, 13.516], [5.662, 4.224, 6.548], [8.437, 4.778, 14.626], [3.788, 7.325, 8.316], [6.847, 9.315, 10.007], [4.613, 4.475, 22.375], [8.113, 9.727, 22.393], [6.363, 1.81, 21.278], [8.113, 0.695, 21.001], [3.898, 6.186, 16.156], [4.851, 8.371, 14.443], [6.364, 8.433, 22.762], [4.614, 3.222, 20.79], [8.116, 8.477, 20.808], [4.735, 4.892, 18.126], [8.289, 9.042, 17.365], [6.361, 5.622, 22.808], [6.36, 0.376, 22.814], [1.155, 7.774, 17.118], [6.096, 1.381, 19.18], [10.028, 1.826, 17.322], [4.435, 6.872, 18.063], [4.657, 10.364, 18.817], [4.902, 8.902, 17.409], [4.613, 0.694, 20.993], [9.582, 6.268, 14.006], [7.91, 4.233, 16.503], [4.612, 9.729, 22.39], [1.112, 0.696, 20.994], [1.113, 4.476, 22.38], [5.332, 2.922, 18.131], [4.615, 8.474, 20.807], [2.881, 1.611, 15.481], [8.111, 4.475, 22.379], [10.061, 7.147, 19.09], [2.863, 0.379, 22.811], [4.529, 1.047, 17.159], [6.858, -0.033, 15.378], [3.315, 2.646, 18.843], [2.864, 7.065, 21.287], [9.859, 3.183, 22.754], [9.78, 0.366, 15.857], [4.643, 1.55, 14.666], [1.295, 8.888, 18.799], [0.202, 5.876, 17.381], [9.866, 8.435, 22.764], [8.137, 7.59, 18.517], [6.262, 7.124, 19.052], [8.653, 10.295, 13.248], [8.113, 5.95, 20.995], [9.862, 1.813, 21.282], [2.882, 6.943, 13.564], [9.864, 7.066, 21.288], [2.865, 5.624, 22.808], [8.58, 6.188, 17.103], [10.506, 10.246, 18.122], [9.884, 3.989, 17.164], [2.766, 10.195, 19.004], [2.864, 3.183, 22.746], [1.108, 3.223, 20.796], [9.864, 0.378, 22.815], [2.863, 1.812, 21.277], [8.112, 3.223, 20.793], [1.698, 4.794, 18.107], [9.863, 5.623, 22.808], [1.114, 5.948, 20.994], [0.726, 5.863, 15.316], [1.113, 8.474, 20.806], [8.227, 1.139, 14.609], [1.113, 9.73, 22.389], [6.364, 7.066, 21.287], [6.362, 3.181, 22.747], [5.058, 10.014, 15.581], [2.87, 7.338, 19.128], [5.816, 3.749, 16.143], [4.614, 5.948, 20.99], [2.863, 8.436, 22.76], [8.289, 7.652, 13.438], [1.503, 2.187, 17.078], [5.603, 2.928, 14.522], [3.294, 3.626, 16.353], [10.474, 8.327, 14.263], [1.736, 2.644, 14.124], [8.141, 3.663, 13.367], [9.523, 9.816, 16.968], [2.615, 4.908, 14.418], [8.266, 3.084, 19.293], [7.221, 3.752, 18.422], [9.439, 2.099, 19.154], [2.814, 10.17, 15.442], [7.977, 6.863, 10.873], [7.418, 8.097, 10.485], [4.536, 4.767, 16.527], [1.935, 8.187, 15.144]]}, "notes_on_the_results": {"known_limit": "Where our DFT code holds a lanthanide's 4f shell in the core, it uses pslibrary's PAW files with an added f projector. That projector was set by agreement with VASP, so a repeat in VASP isn't wholly independent. "}, "run_times": ["melt and quench of 2 cells with the learned potential PET-MAD, 64 runs (161 atoms): 2,638 to 6,477 s each on 4 vCPUs (AMD EPYC, Intel Xeon).", "r²SCAN relaxation in our DFT code, 128 runs (161 atoms): 132 to 972 s each on 16 vCPUs (AMD EPYC, Intel Xeon).", "HSE06 single point in our DFT code, 4 runs (161 atoms): 801 to 875 s each on 16 vCPUs (AMD EPYC, Intel Xeon)."]}